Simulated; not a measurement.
{"formula": "Ba2Cu2HfS5", "space_group": "C2/m", "property": "effective masses", "method": {"name": "r²SCAN without spin–orbit coupling or phonons, as the bare bands' conductivity masses, averaged over each edge's carriers at 300 K", "program": "The DFT code and BoltzTraP2 26.3.1"}, "notes": ["A carrier's mass is the harmonic mean over directions.", "The distance to the next band is the least at one k-point, among the states within 0.1 eV of the edge.", "Coordinates of k are in the reciprocal axes of the conventional cell.", "The remaining notes are on the crystal's structure and ground state.", "r²SCAN puts Cu's and Ag's filled d levels too high, so such a compound's gap is typically 0.6 to 1.1 eV too narrow, and can close."], "caution": "Some of these results are doubtful; see the notes after them.", "values": {"electron_mass_mₑ": 0.55, "electron_masses_by_direction_mₑ": {"along b": 0.28, "at 12° from [10−1]": 0.66, "at 13° from [101]": 2.7}, "electron_density_of_states_mass_mₑ": 0.73, "effective_density_of_conduction_states_at_300_K_per_cm3": 1.6e+19, "conduction_bottom_at": "zone-boundary point k = (1, 0, 0)", "distance_to_the_next_conduction_band_eV": 1.37, "hole_mass_mₑ": 0.8, "hole_masses_by_direction_mₑ": {"along b": 0.42, "at 11° from [10−1]": 1.2, "at 13° from [101]": 1.7}, "hole_density_of_states_mass_mₑ": 0.88, "effective_density_of_valence_states_at_300_K_per_cm3": 2.1e+19, "valence_top_at": "Γ", "distance_to_the_next_valence_band_eV": 0.09}, "structure": {"cell": {"a": 13.672, "b": 3.939, "c": 9.189, "beta": 116.07}, "sites": [["Ba", "4i", 0.1782, 0, 0.702], ["Cu", "4i", 0.4488, 0, 0.7079], ["Hf", "2a", 0, 0, 0], ["S", "2d", 0, 0.5, 0.5], ["S", "4i", 0.1417, 0, 0.2961], ["S", "4i", 0.3918, 0, 0.0536]], "relaxed_in": "r²SCAN", "starting_structure": "a calculated one, made by putting other elements into a structure from the Materials Project or the Crystallography Open Database and relaxing it with the learned potential PET-OMat"}, "ground_state": {"method": "r²SCAN", "program": "dft", "energy_above_hull_meV_per_atom": 0, "magnetic_order": "none"}, "notes_on_the_results": {"notes": ["The gap of these bands, 0.41 eV, is well under HSE06's with spin–orbit coupling, 1.07, so a light band's mass is probably too light."], "on_the_method": {"known_error": "These bands' gap is far from HSE06's, which our tests don't cover, and a light band's mass can then be off by a factor of two or more."}}, "run_times": {"this_property": ["r²SCAN single point with band energies, 6 runs (10 atoms, 108 k-points): from 8 s (bands at 69 k-points) to 16 s (bands at 257 k-points) on 16 vCPUs, summing to 72 s.", "BoltzTraP2, band interpolation and Boltzmann transport (10 atoms, 4 bands, 591 irreducible k-points): 32 s on 4 vCPUs (AMD EPYC).", "Together these used 21 vCPU-minutes."]}}